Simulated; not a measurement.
{"material": "amorphous Ge₃₇Te₆₃", "family": "infrared chalcogenide glasses", "design": {"base": "Ge", "second": "Te", "second_percent": 63, "third": null, "third_percent": 0, "fourth": null, "fourth_percent": 0}, "nominal_atomic_percent": {"Ge": 37.0, "Te": 63.0}, "method": "One cell of this glass, which learned potentials quenched from the melt and DFT then relaxed. One cell's values scatter about the glass's. The melts were cooled under a load, which was chosen to bring six trial glasses near their measured densities. So fast a quench leaves more disorder than a real glass has, and the composition may really crystallise or unmix. VASP then calculated the cells in r²SCAN+rVV10 at one k-point, without spin. A cell counts as relaxed if no force is over 0.15 eV/Å. A learned potential proposes how the ions follow a strain or a field, and directions in which it slides are pinned. That can leave one cell's modulus a fifth too high. The moduli are Voigt's averages, an upper bound. Neighbours are counted within 0.4 Å of the sum of their covalent radii but not across four-membered rings, and their means are over the atoms. The mean bond length averages each kind of bond's median. The formation energy is from the elements' crystals and molecules, whose runs had their own cutoff and k-meshes, with no correction. The electrons' responses are plain r²SCAN's. The spectrum is of independent electrons on a finer mesh, with the empty bands raised by HSE06's shift. Tauc's line is fitted where α is 100,000 to 400,000 per cm. The index is at 1550 nm, from that spectrum alone. The index leaves out the defects' absorption, below the Tauc gap or under 0.25 eV in r²SCAN. A nearly gapless cell's index can be a fifth from the others'.", "check_against_measurements": {"summary": "Against measurements on chalcogenide films and glasses, this method's mean error, and its root-mean-square error in a change, were: density 3% low and 4% (32 cases, and 1 with no value); Young's modulus 14% low and 20% (32 cases); index 7% high and 11% (18 cases); dielectric constant κ 4% high and 24% (8 cases, and 2 with no value); Tauc gap 22% low and 29% (27 cases). Over amorphous materials of all sorts, they were 1% high and 2% for 50 bond lengths, and 1% high and 13% for 53 coordination numbers. Between like materials the Tauc gap did no better than predicting no change. There were too few cases to judge dielectric constant κ. No formation energy or thermal conductivity was compared.", "properties": {"density": {"bar": "met", "least_change_taken_as_resolved": "10%"}, "Young's modulus": {"bar": "missed, with an error in a change of 20%, against a bar of 13% and 44% for predicting no change", "least_change_taken_as_resolved": "22%"}, "refractive index": {"bar": "missed, with an error in a change of 11%, against a bar of 3.5% and 22% for predicting no change", "least_change_taken_as_resolved": "13%"}, "mean bond length": {"bar": "missed, with an error in a change of 2.7% among films, against a bar of 2% and 22% for predicting no change", "least_change_taken_as_resolved": "4%"}, "mean coordination number": {"bar": "missed, with an error in a change of 13% (15% among films), against a bar of 10% and 69% for predicting no change", "least_change_taken_as_resolved": "17%"}}, "failed": {"Tauc gap, between like materials": "an error in a change of 29%, against a bar of 9% and 24% for predicting no change"}}, "doubts": ["Its gap in r²SCAN is under 0.25 eV on the spectrum's finer mesh, and defect levels often inflate such a cell's ε∞, which here is 15.1."], "atoms_in_the_cell": {"Ge": 37, "Te": 63}, "density_g_per_cm3": 5.32, "youngs_modulus_gpa": 19.708, "mean_coordination": 2.8, "mean_bond_length_angstrom": 2.678, "formation_energy_ev_per_atom": 0.055, "static_dielectric_constant": 24.824, "refractive_index": 4.266, "tauc_gap_ev": 0.549, "bulk_modulus_gpa": 16.699, "shear_modulus_gpa": 7.561, "electronic_dielectric_constant": 15.113, "hse06_gap_between_levels_at_gamma_ev": 0.608, "failures": [], "structure_from_the_learned_potential": {"cubic_cell_side_angstrom": 14.765, "positions_angstrom": {"Ge": [[2.123, 4.164, 8.408], [3.739, 5.621, 5.538], [9.416, 12.782, 4.023], [12.355, 8.241, 8.069], [14.496, 1.184, 9.368], [14.023, 9.482, 11.52], [7.606, 4.776, 0.86], [2.861, 6.113, 1.665], [0.414, 3.503, 4.778], [11.527, 11.25, 1.489], [14.724, 9.584, 0.435], [6.252, 14.295, 8.229], [13.782, 1.859, 1.581], [5.72, 11.1, 6.253], [2.317, 10.171, 1.044], [11.345, 4.616, 14.69], [3.879, 5.962, 9.208], [7.954, 1.859, 6.284], [2.92, 10.158, 8.74], [6.355, 12.779, 11.956], [6.866, 12.609, 4.649], [4.892, 1.322, 11.735], [6.405, 8.32, 2.934], [13.043, 11.644, 4.746], [10.119, 13.144, 7.536], [5.053, 5.112, 12.404], [6.093, 7.776, 9.387], [8.501, 11.962, 0.322], [10.682, 3.058, 3.551], [4.054, 8.561, 12.476], [7.663, 5.324, 4.965], [13.992, 11.308, 8.291], [14.459, 5.116, 3.034], [1.865, 13.941, 1.109], [11.17, 3.087, 10.827], [12.218, 6.186, 11.249], [11.259, 14.522, 9.881]], "Te": [[7.399, 11.919, 8.171], [14.129, 6.86, 9.639], [2.697, 6.157, 11.774], [13.173, 13.445, 7.001], [8.961, 9.656, 11.433], [3.01, 3.062, 4.596], [14.672, 4.659, 7.025], [5.049, 10.158, 10.216], [5.537, 8.465, 6.419], [11.534, 6.526, 5.609], [7.878, 14.185, 1.646], [2.667, 1.701, 13.162], [5.124, 5.88, 3.257], [5.923, 4.738, 6.927], [9.81, 4.404, 6.319], [12.052, 10.522, 9.813], [14.299, 9.434, 6.526], [9.133, 10.404, 2.329], [6.636, 0.313, 13.324], [0.489, 3.888, 0.893], [2.432, 7.781, 7.774], [10.582, 10.956, 5.837], [14.034, 1.246, 4.126], [10.814, 11.962, 13.802], [3.319, 2.035, 7.31], [6.476, 7.289, 12.279], [7.998, 3.107, 2.896], [5.852, 3.474, 10.579], [10.109, 1.067, 12.004], [2.964, 12.168, 14.307], [8.708, 8.619, 8.897], [11.885, 13.458, 2.821], [12.154, 2.118, 8.556], [1.155, 11.571, 10.056], [8.056, 8.083, 5.266], [8.957, 4.242, 13.511], [2.855, 10.78, 3.515], [5.574, 12.731, 2.4], [14.357, 14.651, 0.049], [1.171, 2.999, 10.546], [1.067, 7.252, 3.459], [14.487, 7.25, 14.045], [11.932, 8.083, 13.061], [13.008, 4.008, 12.565], [14.039, 11.4, 13.508], [11.806, 5.656, 2.861], [6.472, 10.937, 13.926], [3.353, 11.977, 6.9], [8.073, 1.219, 8.916], [9.019, 12.485, 11.222], [0.904, 0.283, 7.19], [3.586, 1.105, 0.973], [8.279, 7.237, 1.313], [10.036, 5.368, 10.085], [1.365, 13.142, 3.581], [11.255, 2.081, 0.902], [13.115, 9.434, 2.48], [5.78, 0.085, 5.647], [13.745, 14.16, 11.045], [4.076, 8.315, 0.625], [5.123, 4.223, 0.082], [4.081, 14.524, 9.741], [10.038, 0.318, 5.558]]}}, "structure_relaxed_by_dft": {"cubic_cell_side_angstrom": 14.96, "positions_angstrom": {"Ge": [[2.104, 4.252, 8.574], [3.643, 5.944, 5.497], [9.638, 13.096, 4.033], [12.55, 8.186, 8.4], [14.766, 1.015, 9.399], [14.203, 9.696, 11.706], [7.928, 4.878, 0.744], [2.897, 6.235, 1.629], [0.337, 3.596, 4.919], [11.668, 11.408, 1.504], [14.908, 9.84, 0.425], [6.302, 14.5, 8.296], [14.028, 1.951, 1.658], [5.779, 11.309, 6.267], [2.299, 10.414, 1.036], [11.661, 4.733, 14.852], [4.02, 6.163, 9.311], [7.954, 1.933, 6.253], [2.965, 10.304, 8.824], [6.262, 12.712, 12.291], [7.036, 12.784, 4.673], [5.123, 1.263, 11.756], [6.538, 8.341, 2.936], [13.071, 11.785, 4.861], [9.892, 13.552, 7.584], [5.062, 5.011, 12.632], [5.917, 7.98, 9.818], [8.574, 12.03, 0.394], [10.86, 3.029, 3.547], [3.483, 8.217, 12.659], [7.54, 5.352, 5.194], [14.083, 11.358, 8.347], [14.723, 5.216, 3.145], [2.043, 14.254, 1.041], [11.675, 3.101, 10.908], [12.693, 6.247, 11.464], [11.323, 14.665, 9.94]], "Te": [[7.401, 12.096, 8.294], [14.586, 7.07, 9.889], [2.54, 5.631, 12.601], [13.385, 13.551, 7.036], [9.226, 9.636, 11.631], [2.962, 3.231, 4.757], [14.764, 4.685, 7.188], [4.935, 10.376, 10.489], [5.585, 8.689, 6.456], [11.592, 6.535, 5.731], [8.057, 14.395, 1.496], [2.942, 1.658, 13.252], [5.166, 5.92, 3.222], [5.621, 5.125, 7.218], [9.801, 4.527, 6.497], [12.17, 10.609, 9.944], [14.232, 9.41, 6.626], [9.287, 10.588, 2.467], [6.947, 0.196, 13.255], [0.592, 3.968, 1.026], [2.47, 7.912, 7.883], [10.562, 11.325, 6.02], [14.151, 1.347, 4.21], [10.824, 12.01, 13.965], [3.277, 2.12, 7.376], [6.158, 7.41, 12.523], [8.236, 3.26, 2.813], [6.026, 3.515, 10.728], [10.316, 1.245, 12.0], [2.984, 12.385, 14.46], [8.497, 8.582, 9.217], [12.206, 13.604, 2.872], [12.39, 1.964, 8.597], [1.098, 11.663, 10.078], [8.062, 8.106, 5.262], [9.316, 4.547, 13.546], [2.891, 10.979, 3.505], [5.717, 13.216, 2.432], [14.709, 0.075, 0.02], [1.198, 2.822, 10.626], [1.173, 7.354, 3.463], [14.916, 7.481, 14.168], [12.29, 8.109, 13.315], [13.403, 4.048, 12.79], [14.137, 11.636, 13.696], [12.074, 5.75, 3.036], [6.536, 10.905, 14.301], [3.375, 12.095, 6.943], [8.092, 1.281, 8.927], [8.899, 12.484, 11.532], [0.922, 0.158, 7.171], [3.898, 1.139, 0.852], [8.467, 7.338, 1.279], [10.634, 5.397, 10.107], [1.417, 13.332, 3.439], [11.488, 2.164, 0.941], [13.267, 9.533, 2.415], [5.83, 0.03, 5.726], [13.864, 14.174, 11.014], [3.981, 8.503, 0.486], [5.47, 4.173, 0.097], [4.158, 14.697, 9.813], [10.14, 0.531, 5.547]]}}, "run_times": ["melt and quench on a learned NEP in LAMMPS, and an anneal on PET-MAD-S 1.6, 6 runs (100 atoms): 1,169 to 1,877 s each on 4 vCPUs (AMD EPYC).", "r²SCAN+rVV10 relaxation in VASP, 6 runs (100 atoms): 411 to 1,979 s each on 16 vCPUs (AMD EPYC, Intel Xeon).", "r²SCAN response to a field in VASP, 3 runs (100 atoms): 2,071 to 3,984 s each on 16 vCPUs (AMD EPYC, Intel Xeon).", "r²SCAN+rVV10 force constants in VASP, 3 runs (100 atoms): 583 to 818 s each on 16 vCPUs (AMD EPYC).", "r²SCAN+rVV10 elastic constants in VASP, 6 runs (100 atoms): 784 to 2,289 s each on 16 vCPUs (AMD EPYC, Intel Xeon).", "HSE06 levels in VASP, 4 runs (100 atoms): 196 to 401 s each on 16 vCPUs (AMD EPYC, Intel Xeon).", "r²SCAN optical spectrum in VASP, 4 runs (100 atoms): 448 to 882 s each on 16 vCPUs (AMD EPYC, Intel Xeon).", "r²SCAN response to a field in VASP, with no result: 59 s on 16 vCPUs (Intel Xeon)."]}